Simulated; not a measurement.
{"formula": "MgB2C2", "space_group": "Cmce", "property": "electric field gradients and quadrupole couplings", "method": {"name": "r²SCAN", "program": "dft", "known_error": "In our tests on 74 crystals, 83 quadrupole couplings of various elements lay typically 10% from the measured ones, and within 25% four times in five, though small ones can be far off."}, "notes": ["The gradients are for atoms at rest. Vzz is the tensor's principal value of largest size. A coupling is the size of eQVzz/h, for the isotope's tabulated quadrupole moment Q (Stone, IAEA, INDC(NDS)-0833, 2021). A site's number counts its element's sites in the structure's order.", "The remaining notes are on the crystal's structure and ground state.", "The gap in r²SCAN is typically 20 to 30% too narrow, by our tests."], "values": {"sites": {"Mg1": {"Vzz_1e21_V_per_m2": -1.48, "asymmetry": 0.23, "isotope": "25Mg", "quadrupole_coupling_size_MHz": 7.12, "highest_NQR_line_MHz": 2.11}, "Mg2": {"Vzz_1e21_V_per_m2": -1.28, "asymmetry": 0.49, "isotope": "25Mg", "quadrupole_coupling_size_MHz": 6.14, "highest_NQR_line_MHz": 1.77}, "B1": {"Vzz_1e21_V_per_m2": 3.18, "asymmetry": 0.02, "Vzz_axis": "at 87° to its shortest bond (to C)", "isotope": "11B", "quadrupole_coupling_size_MHz": 3.12, "highest_NQR_line_MHz": 1.56}, "B2": {"Vzz_1e21_V_per_m2": 2.79, "asymmetry": 0.02, "Vzz_axis": "along c", "isotope": "11B", "quadrupole_coupling_size_MHz": 2.74, "highest_NQR_line_MHz": 1.37}, "B3": {"Vzz_1e21_V_per_m2": 3.06, "asymmetry": 0.17, "Vzz_axis": "at 90° to its shortest bond (to C)", "isotope": "11B", "quadrupole_coupling_size_MHz": 3.0, "highest_NQR_line_MHz": 1.51}, "C1": {"Vzz_1e21_V_per_m2": 2.9, "asymmetry": 0.09}, "C2": {"Vzz_1e21_V_per_m2": 3.26, "asymmetry": 0.07}, "C3": {"Vzz_1e21_V_per_m2": 3.12, "asymmetry": 0.09}}}, "structure": {"cell": {"a": 10.881, "b": 9.429, "c": 7.413}, "sites": [["Mg", "8d", 0.1523, 0, 0], ["Mg", "8f", 0, 0.221, 0.4893], ["B", "8e", 0.25, 0.0941, 0.25], ["B", "8f", 0, 0.0883, 0.2242], ["B", "16g", 0.1278, 0.1592, 0.7448], ["C", "8e", 0.25, 0.4267, 0.25], ["C", "8f", 0, 0.0795, 0.7696], ["C", "16g", 0.1245, 0.1746, 0.2238]], "relaxed_in": "r²SCAN", "starting_structure": "a calculated one from the Materials Project"}, "ground_state": {"method": "r²SCAN", "program": "dft", "energy_above_hull_meV_per_atom": 0, "magnetic_order": "none"}, "notes_on_the_results": {"notes": ["By Löwdin's projections, B1's p orbital along the axis of Vzz holds 0.63 electrons, and the two across it 0.84 each on average; B2's p orbital along the axis of Vzz holds 0.76 electrons, and the two across it 0.86 each on average; B3's p orbital along the axis of Vzz holds 0.68 electrons, and the two across it 0.85 each on average. These counts move charge from anions to cations, so they compare only between sites with like neighbours, and to about 0.03 electron. In our tests such counts followed large changes of a gradient, but not always those of about 10%."]}, "run_times": {"this_property": ["r²SCAN single point with electric field gradients (40 atoms, 96 k-points): 6 s on 16 vCPUs (AMD EPYC).", "r²SCAN single point (40 atoms, 96 k-points): 17 s on 16 vCPUs (AMD EPYC).", "Together these used 6.1 vCPU-minutes."]}}